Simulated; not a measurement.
{"formula": "Ti2Ag", "space_group": "I4/mmm", "property": "relaxed structure and ground state", "method": {"name": "SCAN", "program": "VASP 6.6.1", "in_general": "The crystal is relaxed with density functional theory in VASP, a plane-wave PAW code, using SCAN, a meta-GGA functional, with spin. DFT starts from a learned potential's guess (PET-MAD or PET-OMat) where that lies near the starting structure, and from the starting structure too where the guess goes far. A few collinear magnetic orders are tried wherever a moment survives, and the relaxation keeps the starting symmetry unless such an order lowers it. All this is at 0 K, for perfectly ordered crystals, without zero-point energy, spin–orbit coupling, a Hubbard U or long-range dispersion forces. VASP gives the energies, forces and stresses, and our own optimiser moves the atoms and the cell, with the stress corrected for the finite cutoff."}, "values": {"volume_Å3_per_atom": 16.88, "density_g_per_cm3": 6.68, "formation_energy_eV_per_atom": -0.076, "band_gap_eV": 0.0, "magnetic_order": "none"}, "structure": {"cell": {"a": 2.944, "c": 11.682}, "sites": [["Ti", "4e", 0, 0, 0.3296], ["Ag", "2a", 0, 0, 0]], "relaxed_in": "SCAN", "starting_structure": "a calculated one from the Materials Project", "before_relaxation": {"space_group": "I4/mmm", "cell": {"a": 2.945, "c": 11.824}, "sites": [["Ti", "4e", 0, 0, 0.3285], ["Ag", "2a", 0, 0, 0]]}}, "notes_on_the_results": {"notes": ["Relaxed Ti₂Ag: space group I4/mmm, 3 atoms in the primitive cell, 16.88 Å³ per atom, 6.68 g/cm³", "Neighbours: Ti has 8 Ti (4 at 2.79 and 4 at 2.94 Å) and 4 Ag at 2.88 Å [cuboctahedron]. Ag has 8 Ti at 2.88 Å and 4 Ag at 2.94 Å [cuboctahedron].", "Formation energy: −0.076 eV per atom, from ω-Ti (space group P6/mmm, ferrimagnetic in SCAN, unlike the real metal; SCAN puts this form 27 meV per atom lower than hcp Ti) and fcc Ag (space group Fm-3m).", "Magnetism: no moments. No lower state came from starting with parallel spins.", "Band gap (SCAN): none, so it is a metal. The density of states at the Fermi level, averaged over about 0.1 eV, is 0.50 per eV per atom."]}, "run_times": {"this_calculation": ["VASP, SCAN single point, 3 runs (3 atoms, light settings): from 41 s (512 k-points) to 95 s (512 k-points, spin-polarised) on 4 vCPUs (AMD EPYC), summing to 3.1 min.", "The learned potential PET-OMat, finite-difference Hessian to precondition DFT's relaxation, 2 runs (3 atoms): 13 to 17 s each on 4 vCPUs.", "VASP, SCAN relaxation (3 atoms, 400 k-points, 3 steps): 2.5 min on 4 vCPUs (AMD EPYC).", "VASP, SCAN relaxation (3 atoms, 2,352 k-points, 3 steps): 4.2 min on 16 vCPUs (Intel Xeon).", "VASP, SCAN single point with band energies (3 atoms, 1,125 k-points, bands at 184 k-points): 4.0 min on 4 vCPUs (AMD EPYC).", "Together these used 1.8 vCPU-hours."]}}